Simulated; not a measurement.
{"formula": "SrGa4O7", "space_group": "C2/c", "property": "surface energy and band edges", "of": {"face": "(1 1 0)", "termination": "GaO, with O at 0.46 Å beneath it as cut"}, "method": {"name": "r²SCAN on a slab, with HSE06 for the band edges that are marked so", "program": "dft", "known_error": "In our tests on ten faces, ionisation energies were on average 0.4 eV off in HSE06 and 0.8 in r²SCAN, and up to 1.1 and 1.7 too low (MgO), and seven faces' affinities 0.3 and 0.4 eV off on average, and up to 0.9 and 1.2; the surface energy is untested."}, "notes": ["The band edges are the crystal's own, and leave out the face's states in the gap.", "The cut breaks 8.8 Sr–O (2.53 to 2.93 Å) and 4.4 Ga–O (1.81 Å) bonds per nm², for the two new faces together.", "The slab is bare and stoichiometric. A learned potential (PET-OMat) chose its cut and starting positions, from which r²SCAN relaxed it, with its middle held. A reconstruction may have been missed.", "The remaining notes are on the crystal's structure and ground state.", "The gap in r²SCAN is typically 20 to 30% too narrow, by our tests."], "values": {"surface_energy_J_per_m2": 1.2, "ionisation_energy_eV": 6.4, "electron_affinity_eV": 3.19, "ionisation_energy_hse06_eV": 7.2, "electron_affinity_hse06_eV": 2.84, "gap_at_face_eV": 2.48, "filled_surface_states_above_valence_top_eV": 0.73, "tensile_surface_stress_averaged_over_directions_N_per_m": 0.2, "outer_atoms_move_out_from_slab_middle_A": {"Ga": -0.5, "O": 0.01}}, "structure": {"cell": {"a": 13.488, "b": 9.214, "c": 5.712, "beta": 105.81}, "sites": [["Sr", "4e", 0, 0.1869, 0.25], ["Ga", "8f", 0.1195, 0.4396, 0.7595], ["Ga", "8f", 0.1684, 0.0881, 0.7971], ["O", "4e", 0, 0.4651, 0.25], ["O", "8f", 0.1163, 0.0456, 0.053], ["O", "8f", 0.1205, 0.2576, 0.6466], ["O", "8f", 0.1887, 0.4375, 0.0946]], "relaxed_in": "r²SCAN", "starting_structure": "a measured one from the Crystallography Open Database", "slab": {"atoms": 72, "thickness_A": 22.5, "surface_cell": {"a": 5.71, "b": 8.17, "gamma": 77.0}}}, "ground_state": {"method": "r²SCAN", "program": "dft", "energy_above_hull_meV_per_atom": 4, "magnetic_order": "none"}, "run_times": {"this_property": ["The learned potential PET-OMat, first guess at the structure, which DFT may not use (24 atoms): 11 s on 4 vCPUs (Intel Xeon).", "The learned potential PET-OMat, screening and relaxations of candidate slabs, 4 runs: from 96 s (at most 128 atoms, 1 face) to 9.2 min (at most 128 atoms, 15 faces) on 16 vCPUs, summing to 16 min.", "r²SCAN relaxation in a fixed cell, 5 runs (cell with vacuum): from 73 s (72 atoms, 6 k-points, 4 steps) to 43 min (120 atoms, 4 k-points, 10 steps) on 16 vCPUs, summing to 53 min.", "r²SCAN single point, 7 runs (cell with vacuum): from 27 s (72 atoms, 4 k-points) to 4.7 min (120 atoms, 6 k-points) on 16 vCPUs, summing to 9.7 min.", "r²SCAN single point, 3 runs (24 atoms): from 16 s to 23 s (both of those: 48 k-points) on 4 vCPUs (AMD EPYC), summing to 58 s.", "r²SCAN single point with band energies, 2 runs (cell with vacuum): 2.5 min (72 atoms, 12 k-points, bands at 29 k-points) and 17 min (120 atoms, 6 k-points, bands at 17 k-points) on 16 vCPUs (AMD EPYC).", "r²SCAN single point with band energies, 2 runs (24 atoms, bands at 1 k-point): 12 s (18 k-points) and 14 s (30 k-points) on 4 vCPUs (AMD EPYC).", "HSE06 single point with band energies (24 atoms, 18 k-points, bands at 1 k-point): 72 s on 16 vCPUs (Intel Xeon).", "HSE06 single point (72 atoms, 4 k-points, cell with vacuum): 38 min on 32 vCPUs (Intel Xeon).", "HSE06 single point (48 atoms, 6 k-points, cell with vacuum): 8.5 min on 16 vCPUs (Intel Xeon).", "Together these used 49 vCPU-hours.", "These runs were for 3 cuts of its faces together."]}}